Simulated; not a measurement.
{"material": "amorphous SiO₂/largely crystalline HfO₂ with an oxide layer of 75% Sn and 25% Tm", "family": "dipole layers between amorphous silica and largely crystalline hafnia", "design": {"dopant": "Sn", "codopant": "Tm", "share": 25}, "added_cations_1e14_per_cm2": {"Sn": 5.44, "Tm": 1.81}, "method": "Learned potentials made this structure. NEP89 quenched the two films, and PET-MAD relaxed them, and then, with every mass set to 25 u, melted the middle of the stack at 5000 K, held it at 3200 K for 4.5 ps, cooled it to 1400 K in 9 ps and then to 100 K, and relaxed it. r²SCAN in our DFT code at 500 eV (PAW, Γ point, dipole correction) then relaxed it for up to 12 steps, towards 0.12 eV/Å. Atoms tagged 0 stayed where the potentials put them, and those tagged 2 moved as one body. The undoped stacks' and crystalline oxides' values were calculated beforehand in our DFT code, with the same PAW files. A threshold shift is the vacuum step of a blank, which is the same stack with a layer of HfO₂, less this stack's. The learned potential is poor for open 4f shells, so it melted Lu in place of Tm, and only the DFT relaxation tells the two apart. There Tm is trivalent, with its 4f electrons held in the core, so their levels are left out of the gap.", "check_against_measurements": "This method missed its check: for six elements, differences between mean shifts were 0.32 V off, where 0.25 was allowed and predicting no change gives 0.44. That supports a large change's direction, and not its size. The other quantities are unchecked. No measured shift was compared for Sn. No measured shift was compared for Tm.", "limits": "There is no silicon channel, gate metal or fixed charge, and the layer was put at the interface by hand. The potentials have no explicit long-range electrostatics. PET-MAD's energies favour large dipoles more than r²SCAN's do, so it probably exaggerates differences between layers. The slab's free faces can set its gap. The melt's height is fixed by an assumed volume for each oxide, which the added thickness mostly repeats.", "note": "This is one small glass. Its step scatters from glass to glass by 0.6 to 1.2 V, depending on the layer, so only the mean of many is a prediction. A state's shares are as our DFT code divides it among the atoms, and another division would give other shares.", "caution": "Some of these results are doubtful; see the notes after them.", "zero_of_the_shifts": "The blank only adds HfO₂ to HfO₂, which should shift nothing, yet its vacuum step lies 0.26 ± 0.05 V from that of the stack with no layer, for an unknown cause. So the zero of these shifts is unsure by about that much, and those from the blank were mostly more negative than the measured ones. This layer's mean shift is negative from the blank and positive from the stack with no layer, so the calculation doesn't show which way it moves a threshold.", "threshold_shift_of_all_cells_V": {"mean": -0.07, "standard_error": 0.075, "cells": 117, "mean_from_the_stack_with_no_layer": 0.19}, "r2SCAN": {"vacuum_step_hafnia_less_silica_eV": -1.258, "slab_gap_eV": 2.111, "highest_filled_state_shares": {"O": 0.95, "Si": 0.0, "Hf": 0.05, "Sn": 0.0, "Tm": 0.0}, "lowest_empty_state_shares": {"O": 0.55, "Si": 0.03, "Hf": 0.01, "Sn": 0.39, "Tm": 0.01}, "threshold_shift_V": 0.711, "largest_force_left_eV_per_angstrom": 0.757, "dopants": {"Sn": {"effective_coordination_number": 4.64, "oxygen_bond_angstrom": 2.0, "share_of_its_oxygens_on_Si": 0.54, "share_of_its_oxygens_on_Hf": 0.42}, "Tm": {"effective_coordination_number": 4.65, "oxygen_bond_angstrom": 2.236, "share_of_its_oxygens_on_Si": 0.38, "share_of_its_oxygens_on_Hf": 0.62}}, "Si_O_Si_bridges": 38, "oxygens_on_one_Si": 20, "O_O_bonds": 0}, "structure_from_the_learned_potentials": {"cell_angstrom": [10.5, 10.5, 29.0], "elements": "O O Si Si O O O O O Si O O O Si Si Si O O Si O Si O O Si O Si O Si O O O O O O O Si Si O Si O Si Si Si O O O Si Si O Si O O O O Si O O Si O O O O O O Si O O O O O Si O Hf O O O O Hf Hf Hf O O O O O Hf O Hf O Hf O O O O Hf Hf O O Hf O O O Hf Hf Hf O O O O Hf O O Hf O O Hf Hf O O O O O O O O Hf O Hf O O O O Hf O O O Hf Hf O Hf O O Hf O O O Sn O O Tm Sn O Sn O O O O Sn O Sn O O Tm Sn O O O", "tags": "01011100010100111110101100111011011000000010000101000001101110110101001122121222111121212111222212121112122211222112112212211112111212212221121211111111111111111111111", "positions_angstrom": [[4.548, 9.423, 6.12], [9.823, 3.411, 9.23], [1.286, 8.733, 8.729], [0.278, 2.142, 9.688], [9.698, 7.72, 14.497], [4.798, 8.424, 13.672], [8.358, 1.677, 8.29], [8.595, 7.397, 7.584], [8.01, 4.345, 7.395], [4.404, 6.598, 10.108], [7.079, 8.586, 5.63], [10.003, 0.974, 10.534], [4.397, 6.359, 8.507], [4.321, 5.8, 7.01], [3.158, 9.497, 10.748], [10.07, 9.134, 13.809], [9.047, 9.152, 9.746], [8.136, 0.689, 16.973], [7.343, 6.354, 11.291], [0.946, 1.65, 8.272], [9.291, 7.629, 9.076], [2.76, 8.645, 8.041], [6.02, 1.318, 9.541], [2.762, 8.288, 16.917], [8.089, 6.135, 5.404], [7.242, 4.876, 6.051], [4.048, 8.137, 10.519], [4.421, 1.624, 9.547], [0.984, 9.766, 14.166], [6.336, 0.711, 5.148], [0.444, 5.343, 14.403], [5.41, 1.094, 14.468], [6.229, 2.314, 7.188], [3.07, 10.003, 12.26], [2.575, 5.168, 15.477], [0.662, 1.818, 6.661], [0.393, 9.435, 6.054], [3.767, 2.085, 8.122], [6.037, 2.273, 5.59], [2.039, 2.406, 6.086], [8.977, 3.139, 7.859], [6.831, 1.205, 8.188], [9.155, 10.168, 11.034], [0.237, 0.528, 5.755], [6.647, 10.227, 7.567], [4.456, 2.57, 5.449], [3.451, 2.866, 6.705], [5.915, 7.273, 13.683], [1.895, 8.942, 5.612], [8.978, 10.021, 16.298], [9.952, 2.892, 6.576], [6.951, 3.549, 5.078], [3.434, 4.455, 6.987], [9.718, 8.455, 5.461], [8.378, 7.651, 5.996], [1.496, 2.705, 10.551], [3.749, 0.227, 9.901], [3.227, 8.516, 6.468], [7.764, 0.232, 11.776], [8.809, 10.191, 14.604], [9.801, 9.276, 12.235], [3.613, 6.975, 6.14], [4.388, 2.792, 10.657], [3.198, 5.705, 10.756], [6.135, 9.835, 6.07], [8.466, 6.72, 10.137], [0.512, 7.299, 8.906], [6.963, 7.51, 12.406], [0.296, 9.447, 7.667], [5.799, 5.492, 6.444], [1.557, 6.395, 14.982], [1.618, 9.323, 10.185], [1.554, 0.112, 22.392], [5.389, 8.866, 21.913], [7.163, 6.795, 20.224], [0.186, 0.115, 23.865], [3.123, 9.594, 15.939], [9.391, 1.861, 23.492], [1.553, 7.112, 22.391], [9.391, 8.86, 23.495], [4.137, 7.026, 20.256], [9.222, 9.783, 19.256], [6.355, 3.666, 20.326], [1.498, 7.134, 20.351], [5.434, 7.115, 23.871], [7.919, 8.112, 18.874], [8.246, 0.111, 23.92], [7.44, 4.994, 19.238], [2.666, 1.862, 22.108], [3.962, 5.288, 16.998], [2.64, 1.603, 17.746], [0.102, 2.805, 15.747], [0.187, 7.114, 23.865], [8.246, 3.612, 23.919], [4.138, 8.86, 23.496], [6.803, 7.112, 22.397], [6.03, 8.889, 18.88], [0.139, 5.367, 21.908], [8.565, 1.228, 18.837], [7.914, 1.862, 22.109], [7.418, 2.74, 13.666], [2.493, 1.75, 15.171], [1.597, 3.544, 14.346], [1.554, 3.612, 22.391], [4.374, 8.886, 19.835], [8.245, 7.111, 23.922], [5.434, 0.114, 23.87], [7.915, 5.363, 22.108], [2.827, 5.219, 18.6], [2.171, 1.884, 19.705], [7.917, 8.861, 22.109], [5.435, 3.614, 23.871], [4.138, 5.361, 23.497], [5.456, 5.105, 18.389], [9.842, 7.298, 19.18], [4.139, 1.86, 23.498], [5.396, 1.775, 19.677], [3.94, 0.417, 20.034], [0.139, 8.866, 21.908], [5.388, 5.366, 21.914], [2.468, 8.81, 18.45], [0.186, 3.613, 23.863], [2.993, 3.612, 23.919], [6.755, 7.518, 15.047], [1.362, 3.647, 20.272], [0.648, 5.461, 19.484], [3.828, 3.073, 19.915], [6.803, 0.111, 22.398], [5.4, 1.379, 17.742], [7.873, 3.073, 18.157], [4.009, 7.253, 16.865], [2.994, 0.111, 23.92], [4.337, 5.088, 20.056], [0.139, 1.866, 21.906], [2.667, 8.862, 22.105], [1.326, 0.138, 20.28], [9.39, 5.362, 23.493], [6.802, 3.612, 22.397], [5.387, 1.867, 21.913], [9.563, 3.846, 17.22], [7.064, 0.708, 20.1], [2.993, 7.111, 23.918], [0.557, 8.806, 19.72], [2.666, 5.362, 22.107], [8.609, 4.838, 15.592], [7.944, 5.104, 12.09], [8.379, 6.821, 15.796], [4.652, 3.552, 15.877], [8.458, 8.598, 16.837], [9.082, 4.168, 13.506], [2.916, 9.046, 13.94], [7.813, 6.346, 17.697], [7.204, 0.795, 13.589], [2.18, 7.222, 13.754], [5.881, 6.106, 10.574], [0.054, 10.092, 16.669], [5.427, 5.72, 13.731], [2.867, 3.861, 11.196], [0.329, 3.152, 12.992], [4.278, 1.541, 16.189], [1.487, 7.458, 16.26], [3.256, 3.646, 13.113], [5.347, 3.712, 13.87], [1.067, 1.254, 16.587], [10.461, 2.007, 18.285], [0.422, 5.162, 17.524], [9.352, 4.559, 19.408]]}, "structure_after_r2SCAN": {"cell_angstrom": [10.5, 10.5, 29.0], "elements": "O O Si Si O O O O O Si O O O Si Si Si O O Si O Si O O Si O Si O Si O O O O O O O Si Si O Si O Si Si Si O O O Si Si O Si O O O O Si O O Si O O O O O O Si O O O O O Si O Hf O O O O Hf Hf Hf O O O O O Hf O Hf O Hf O O O O Hf Hf O O Hf O O O Hf Hf Hf O O O O Hf O O Hf O O Hf Hf O O O O O O O O Hf O Hf O O O O Hf O O O Hf Hf O Hf O O Hf O O O Sn O O Tm Sn O Sn O O O O Sn O Sn O O Tm Sn O O O", "tags": "01011100010100111110101100111011011000000010000101000001101110110101001122121222111121212111222212121112122211222112112212211112111212212221121211111111111111111111111", "positions_angstrom": [[4.548, 9.423, 6.12], [9.813, 3.433, 9.228], [1.286, 8.733, 8.729], [0.334, 2.202, 9.657], [10.416, 7.998, 14.401], [5.318, 8.864, 13.73], [8.358, 1.677, 8.29], [8.595, 7.397, 7.584], [8.01, 4.345, 7.395], [4.441, 6.523, 10.113], [7.079, 8.586, 5.63], [10.101, 1.014, 10.506], [4.397, 6.359, 8.507], [4.321, 5.8, 7.01], [3.307, 9.466, 10.596], [10.618, 9.417, 13.651], [9.114, 9.113, 9.757], [8.882, 1.04, 16.814], [7.403, 6.355, 11.293], [0.946, 1.65, 8.272], [9.318, 7.598, 9.064], [2.76, 8.645, 8.041], [6.05, 1.376, 9.552], [3.451, 8.735, 16.742], [8.089, 6.135, 5.404], [7.242, 4.876, 6.051], [4.142, 8.067, 10.529], [4.42, 1.558, 9.515], [1.49, 10.174, 13.903], [6.336, 0.711, 5.148], [1.062, 5.701, 14.425], [6.05, 1.524, 14.308], [6.229, 2.314, 7.188], [3.465, 10.192, 12.017], [3.252, 5.671, 15.38], [0.662, 1.818, 6.661], [0.393, 9.435, 6.054], [3.767, 2.085, 8.122], [6.037, 2.273, 5.59], [2.039, 2.406, 6.086], [8.977, 3.139, 7.859], [6.831, 1.205, 8.188], [9.33, 10.175, 10.984], [0.237, 0.528, 5.755], [6.647, 10.227, 7.567], [4.456, 2.57, 5.449], [3.451, 2.866, 6.705], [6.382, 7.674, 13.77], [1.895, 8.942, 5.612], [9.701, 10.355, 16.159], [9.952, 2.892, 6.576], [6.951, 3.549, 5.078], [3.434, 4.455, 6.987], [9.718, 8.455, 5.461], [8.378, 7.651, 5.996], [1.561, 2.807, 10.422], [3.87, 0.05, 9.554], [3.227, 8.516, 6.468], [7.977, 0.197, 11.79], [9.443, 10.466, 14.482], [10.142, 9.366, 12.131], [3.613, 6.975, 6.14], [4.282, 2.565, 10.751], [3.254, 5.617, 10.715], [6.135, 9.835, 6.07], [8.528, 6.642, 10.133], [0.512, 7.299, 8.906], [7.124, 7.603, 12.297], [0.296, 9.447, 7.667], [5.799, 5.492, 6.444], [2.122, 6.825, 14.936], [1.705, 9.283, 10.192], [2.356, 0.471, 22.119], [6.191, 9.225, 21.64], [7.956, 7.162, 19.99], [0.988, 0.475, 23.592], [3.619, 10.063, 15.751], [10.193, 2.221, 23.22], [2.355, 7.471, 22.118], [10.193, 9.22, 23.222], [4.912, 7.412, 20.007], [10.017, 10.151, 19.045], [7.164, 4.016, 20.06], [2.296, 7.477, 20.076], [6.236, 7.474, 23.598], [8.726, 8.499, 18.685], [9.048, 0.471, 23.648], [8.251, 5.365, 19.047], [3.468, 2.221, 21.836], [4.91, 5.806, 16.62], [3.373, 1.954, 17.487], [0.779, 3.119, 15.417], [0.989, 7.474, 23.593], [9.048, 3.972, 23.647], [4.94, 9.22, 23.223], [7.605, 7.471, 22.124], [6.825, 9.237, 18.639], [0.941, 5.727, 21.635], [9.366, 1.598, 18.654], [8.716, 2.222, 21.836], [8.33, 2.865, 13.572], [3.196, 2.148, 14.953], [2.48, 4.055, 14.38], [2.356, 3.971, 22.119], [5.186, 9.267, 19.612], [9.047, 7.47, 23.649], [6.236, 0.473, 23.597], [8.717, 5.722, 21.835], [3.702, 5.642, 18.225], [3.009, 2.237, 19.459], [8.719, 9.221, 21.836], [6.237, 3.973, 23.598], [4.94, 5.721, 23.224], [6.296, 5.52, 18.108], [10.627, 7.645, 18.953], [4.941, 2.22, 23.225], [6.207, 2.164, 19.412], [4.738, 0.808, 19.767], [0.941, 9.226, 21.636], [6.19, 5.726, 21.641], [3.232, 9.238, 18.277], [0.988, 3.973, 23.591], [3.795, 3.972, 23.647], [7.533, 8.117, 14.821], [2.195, 4.027, 19.986], [1.448, 5.812, 19.197], [4.643, 3.452, 19.622], [7.605, 0.47, 22.125], [6.177, 1.748, 17.478], [8.641, 3.405, 17.942], [4.752, 7.797, 16.609], [3.796, 0.471, 23.647], [5.098, 5.485, 19.719], [0.941, 2.226, 21.634], [3.469, 9.222, 21.832], [2.114, 0.51, 20.02], [10.192, 5.721, 23.221], [7.604, 3.972, 22.124], [6.189, 2.227, 21.64], [10.297, 4.167, 16.97], [7.834, 1.036, 19.861], [3.795, 7.471, 23.646], [1.352, 9.166, 19.486], [3.468, 5.722, 21.834], [9.179, 5.159, 15.344], [7.942, 5.159, 12.282], [9.022, 7.162, 15.599], [5.326, 3.949, 15.632], [9.199, 8.929, 16.678], [9.796, 4.418, 13.395], [3.412, 9.434, 13.784], [8.612, 6.675, 17.485], [7.786, 1.002, 13.544], [2.699, 7.607, 13.658], [5.925, 6.019, 10.645], [0.781, 10.426, 16.481], [5.906, 6.185, 14.314], [2.924, 3.819, 11.332], [1.352, 3.868, 12.733], [4.97, 1.993, 16.01], [2.137, 7.886, 16.202], [4.026, 4.065, 13.051], [6.137, 4.177, 13.601], [1.795, 1.572, 16.323], [11.217, 2.385, 17.969], [1.19, 5.457, 17.244], [10.159, 4.884, 19.133]]}, "notes_on_the_results": {"known_limit": "Where our DFT code holds a lanthanide's 4f shell in the core, it uses pslibrary's PAW files with an added f projector. That projector was set by agreement with VASP, so a repeat in VASP isn't wholly independent. "}, "run_times": ["melt and quench of 2 cells with the learned potential PET-MAD, 64 runs (167 atoms): 2,134 to 5,450 s each on 4 vCPUs (AMD EPYC, Intel Xeon).", "r²SCAN relaxation in our DFT code, 127 runs (167 atoms): 148 to 1,973 s each on 16 vCPUs (AMD EPYC, Intel Xeon).", "HSE06 single point in our DFT code, 4 runs (167 atoms): 492 to 807 s each on 16 vCPUs (AMD EPYC)."]}